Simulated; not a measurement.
{"formula": "Hf3ZrO8", "space_group": "P1", "property": "point defect", "of": {"defect": "Hf vacancy", "site": ["Hf", "1a", 0, 0.5007, 0.4353]}, "method": {"name": "HSE06 supercell at one k-point, with the atoms held where r²SCAN left them after a search in PBEsol, and corrected for its size", "program": "VASP 6.6.1, with our DFT code for the band gap and the permittivities, and pydefect 0.10.1 for the correction", "known_error": "This sort of defect wasn't checked systematically, but donors' levels deeper than 0.1 eV were 0.3 eV from measured ones on average, and anion vacancies' 0.5 eV."}, "notes": ["At a charge of −2 or above, the vacancy's holes can bond the anions around it in many ways. So further starting structures brought those anions together, or moved one towards the empty site. The most promising new structures, if any, were also relaxed in r²SCAN, and count where it finds them clearly lower. A still lower one isn't ruled out.", "Only the nearest neighbours are listed, so longer bonds may be left out.", "The remaining notes are on the crystal's structure and ground state.", "The gap in r²SCAN is typically 20 to 30% too narrow, by our tests."], "caution": "Some of these results are doubtful; see the notes after them.", "structure": {"cell": {"a": 5.041, "b": 5.069, "c": 5.256, "alpha": 90.09, "beta": 90.01, "gamma": 90.15}, "sites": [["Hf", "1a", 0, 0, 0], ["Hf", "1a", 0, 0.5007, 0.4353], ["Hf", "1a", 0.5346, 0.5004, 0.9356], ["Zr", "1a", 0.5329, 0.0008, 0.4989], ["O", "1a", 0.1954, 0.1417, 0.3358], ["O", "1a", 0.2008, 0.6429, 0.1035], ["O", "1a", 0.3369, 0.1406, 0.8374], ["O", "1a", 0.3373, 0.6371, 0.6027], ["O", "1a", 0.7301, 0.2514, 0.1981], ["O", "1a", 0.7312, 0.7498, 0.2353], ["O", "1a", 0.8069, 0.2504, 0.7001], ["O", "1a", 0.8076, 0.7491, 0.7367]], "relaxed_in": "r²SCAN", "starting_structure": "an ordered model of a disordered alloy, made by putting other elements into a structure from the Materials Project or the Crystallography Open Database and relaxing it with the learned potential PET-OMat"}, "values": {"host_band_gap_eV": 5.78, "stable_charges": null, "transition_levels": [{"charges": "+3/+1", "above_valence_band_eV": null, "below_conduction_band_eV": null}, {"charges": "+1/0", "above_valence_band_eV": 1.33, "below_conduction_band_eV": 4.45}, {"charges": "0/-1", "above_valence_band_eV": 1.5, "below_conduction_band_eV": 4.28}, {"charges": "-1/-2", "above_valence_band_eV": 1.73, "below_conduction_band_eV": 4.05}, {"charges": "-2/-4", "above_valence_band_eV": 1.89, "below_conduction_band_eV": 3.89}]}, "ground_state": {"method": "r²SCAN", "program": "our DFT code", "energy_above_hull_meV_per_atom": 20, "magnetic_order": "none"}, "repeats": [{"of": "the study of a defect in HSE06", "report": ["Where the record gives no value, any figure that this repeat has for it isn't a value either.", "Our DFT code repeated one HSE06 run for each charge that counts, on the structure that was picked from VASP's runs, with its own PAW files. Counting from the valence-band top, it has (+3/+1) at 0.84 eV (0.81 eV); (+1/0) at 1.43 eV (1.33 eV); (0/−1) at 1.50 eV (1.50 eV); (−1/−2) at 1.79 eV (1.73 eV); (−2/−4) at 1.93 eV (1.89 eV). VASP's values are in brackets. The gap, the step from the supercell's k-point to the true valence-band top and the permittivity weren't repeated. Our DFT code's orbitals weren't examined, so VASP's runs decide which states count.", "The repeat doesn't remove any doubt that the notes give."], "run_times": {"this_calculation": ["Our DFT code, HSE06 single point, 3 runs (1 k-point): from 92 s (95 atoms, charged cell) to 3.5 min (95 atoms, spin-polarised, charged cell) on 16 vCPUs (AMD EPYC), summing to 6.7 min.", "pydefect, finite-size charge corrections, 8 runs: 2 to 3 s each on 4 vCPUs (AMD EPYC), summing to 19 s.", "Our DFT code, HSE06 single point, 7 runs (95 atoms, 1 k-point): from 67 s to 4.0 min (spin-polarised, charged cell) on 16 vCPUs (AMD EPYC), summing to 17 min.", "Our DFT code, r²SCAN single point with band energies (12 atoms, 128 k-points, bands at 26 k-points): 20 s on 4 vCPUs (AMD EPYC).", "Together these used 6.3 vCPU-hours."]}}], "notes_on_the_results": {"notes": ["Charges from +4 to −4 were calculated, in a supercell of 96 atoms whose images lie 10.5 Å apart. There, at one mean-value k-point, away from Γ, VASP relaxed 99 defect structures with PBEsol, and then, with r²SCAN, the best at each charge that the defect held. A relaxation stops, often at its first step in the second functional, once it is predicted to gain under 4 meV more in the first or 8 meV in the second, and that gain is counted. One that runs out of steps may have up to 50 meV left. The size correction (after Kumagai and Oba) uses a static permittivity of 20 to 25 by axis. Of three sites it is on the one that is lowest at a charge of −4, by 0.06 and 0.07 eV in PBEsol. Its other charges were started only there, and on another site its levels may differ.", "VASP then ran HSE06 on ten of the defect's structures and on the perfect cell, with the atoms held. Those are the states that were stable in r²SCAN or might become so, and the hybrid hasn't tested any other charge. The valence-band top is the perfect cell's highest level, moved by r²SCAN's step from its k-point to the true top, and the gap of 5.8 eV is HSE06's by our DFT code. These values leave out spin–orbit coupling, which narrows the ground state's gap by 0.03 eV.", "The study in r²SCAN has these doubts. At a charge of +3, but for the move of the valence-band top to HSE06's, holes are bound hardly more deeply than in the perfect crystal, if at all, and may lie on the host. So that charge isn't counted. The closed shell at a charge of +2 came out unstable beside a stable open one, from whose structure it wasn't started. So a lower form or spin of it may have been missed, and its energy and levels aren't settled. With the Fermi level at the valence-band top, Zr on Hf's site and a distant vacancy of Zr together cost 0.6 eV less, so there this vacancy may turn into such a pair. Whether a charge more positive than +2 is stable isn't known, since that turns on an energy that this method can't give. The hybrid ran only on its structures, so a level beside a charge of +3 and +2 isn't settled here either.", "As the Fermi level rises through the gap, the defect's charge seems to go from +3 to +1, then 0, then −1, then −2, then −4. (+3/+1) isn't settled, and came out 0.81 eV above the valence-band top and 4.97 eV below the conduction-band bottom. It takes more than one electron at once (negative U), and there the charge +2 lies 0.90 eV higher. (+1/0) lies 1.33 eV above the valence-band top and 4.45 eV below the conduction-band bottom. (0/−1) lies 1.50 eV above the valence-band top and 4.28 eV below the conduction-band bottom. (−1/−2) lies 1.73 eV above the valence-band top and 4.05 eV below the conduction-band bottom. (−2/−4) lies 1.89 eV above the valence-band top and 3.89 eV below the conduction-band bottom. It takes more than one electron at once (negative U), and there the charge −3 lies 0.21 eV higher.", "Counting from the valence-band top, the study from r²SCAN's energies, in the same gap, has (+4/+3) at 0.13 eV; (+3/+1) at 0.75 eV; (+1/0) at 1.29 eV; (0/−1) at 1.37 eV; (−1/−2) at 1.66 eV; (−2/−4) at 1.75 eV. Not all of that study's levels are settled.", "At a charge of −4, its 7 nearest O (at first 2.03 to 2.24 Å away) move by 0.1 to 0.5 Å outwards. At a charge of −2, one O atom nearby moves 1.0 Å, and then has 1 O at 1.50 Å, while one other O atom moves 0.6 Å away from the site. At a charge of −1, with one unpaired electron and 91% of the atoms' spin on two O, one O atom nearby moves 1.1 Å, and then has 1 O at 1.36 Å, while one other O atom moves 0.6 Å away from the site. At a charge of 0, one O atom nearby moves 1.9 Å, into the empty site, and then has 2 O at 1.48 Å. At a charge of +1, with one unpaired electron and 85% of the atoms' spin on two O, one O atom nearby moves 2.0 Å, into the empty site, and then has 2 O at 1.33 to 1.41 Å.", "At a charge of +3, HSE06 leaves a force of 2.0 eV/Å, net of any in the perfect cell, on an atom, so that state might gain up to some tenths of an eV by relaxing.", "The charges 0 and −1 are stable by 0.11 eV at most, which is within this method's error, so they may not all be stable. HSE06 often makes so wide a gap too narrow, by a few tenths of an eV or, in the widest, by over 2 eV, so levels may lie further from one edge or both than is given, and one just inside the true gap may be missed."]}, "run_times": {"this_property": ["Our DFT code, r²SCAN single point (12 atoms, 90 k-points): 11 s on 4 vCPUs (AMD EPYC).", "Our DFT code, HSE06 single point with band energies (12 atoms, 36 k-points, bands at 2 k-points): 37 s on 16 vCPUs (AMD EPYC).", "Our DFT code, r²SCAN single point with band energies (12 atoms, 128 k-points, bands at 4 k-points): 13 s on 4 vCPUs (AMD EPYC).", "Our DFT code, r²SCAN DFPT Γ-point phonons, permittivity and Born charges with their ground state (12 atoms, 90 k-points, further k-points of its own for the field's response): 76 s on 16 vCPUs (Intel Xeon).", "pydefect, finite-size charge corrections, 113 runs: 2 to 3 s each on 4 vCPUs, summing to 4.2 min.", "Its runs, timed or not, include those on the perfect crystal, and the semilocal search for the defect's structures."]}}